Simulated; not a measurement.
{"material": "amorphous SiO₂/largely crystalline HfO₂ with an oxide layer of 75% Zr and 25% Ga", "family": "dipole layers between amorphous silica and largely crystalline hafnia", "design": {"dopant": "Ga", "codopant": "Zr", "share": 75}, "added_cations_1e14_per_cm2": {"Ga": 1.81, "Zr": 5.44}, "method": "Learned potentials made this structure. NEP89 quenched the two films, and PET-MAD relaxed them, and then, with every mass set to 25 u, melted the middle of the stack at 5000 K, held it at 3200 K for 4.5 ps, cooled it to 1400 K in 9 ps and then to 100 K, and relaxed it. r²SCAN at 500 eV (PAW, Γ point, dipole correction) then relaxed it for up to 12 steps, towards 0.12 eV/Å. Atoms tagged 0 stayed where the potentials put them, and those tagged 2 moved as one body. The undoped stacks' and crystalline oxides' values were calculated beforehand in the DFT code, with the same PAW files. A threshold shift is the vacuum step of a blank, which is the same stack with a layer of HfO₂, less this stack's.", "check_against_measurements": "This method missed its check: for six elements, differences between mean shifts were 0.32 V off, where 0.25 was allowed and predicting no change gives 0.44. That supports a large change's direction, and not its size. The other quantities are unchecked. No measured shift was compared for Ga. No measured shift was compared for Zr.", "limits": "There is no silicon channel, gate metal or fixed charge, and the layer was put at the interface by hand. The potentials have no explicit long-range electrostatics. PET-MAD's energies favour large dipoles more than r²SCAN's do, so it probably exaggerates differences between layers. The slab's free faces can set its gap. The melt's height is fixed by an assumed volume for each oxide, which the added thickness mostly repeats.", "note": "This is one small glass. Its step scatters from glass to glass by 0.6 to 1.2 V, depending on the layer, so only the mean of many is a prediction. A state's shares are as the DFT code divides it among the atoms, and another division would give other shares.", "zero_of_the_shifts": "The blank only adds HfO₂ to HfO₂, which should shift nothing, yet its vacuum step lies 0.26 ± 0.05 V from that of the stack with no layer, for an unknown cause. So the zero of these shifts is unsure by about that much, and those from the blank were mostly more negative than the measured ones. This layer's mean shift is negative from the blank and positive from the stack with no layer, so the calculation doesn't show which way it moves a threshold.", "threshold_shift_of_all_cells_V": {"mean": -0.152, "standard_error": 0.068, "cells": 128, "mean_from_the_stack_with_no_layer": 0.113}, "r2SCAN": {"vacuum_step_hafnia_less_silica_eV": -1.585, "slab_gap_eV": 3.843, "highest_filled_state_shares": {"O": 0.94, "Si": 0.02, "Hf": 0.0, "Zr": 0.0, "Ga": 0.04}, "lowest_empty_state_shares": {"O": 0.32, "Si": 0.01, "Hf": 0.07, "Zr": 0.59, "Ga": 0.02}, "threshold_shift_V": 1.038, "largest_force_left_eV_per_angstrom": 0.083, "dopants": {"Ga": {"effective_coordination_number": 3.74, "oxygen_bond_angstrom": 1.826, "share_of_its_oxygens_on_Si": 0.57, "share_of_its_oxygens_on_Hf": 0.0}, "Zr": {"effective_coordination_number": 5.33, "oxygen_bond_angstrom": 2.095, "share_of_its_oxygens_on_Si": 0.4, "share_of_its_oxygens_on_Hf": 0.52}}, "Si_O_Si_bridges": 42, "oxygens_on_one_Si": 12, "O_O_bonds": 0}, "structure_from_the_learned_potentials": {"cell_angstrom": [10.5, 10.5, 29.0], "elements": "O O Si Si O O O O O Si O O O Si Si Si O O Si O Si O O Si O Si O Si O O O O O O O Si Si O Si O Si Si Si O O O Si Si O Si O O O O Si O O Si O O O O O O Si O O O O O Si O Hf O O O O Hf Hf Hf O O O O O Hf O Hf O Hf O O O O Hf Hf O O Hf O O O Hf Hf Hf O O O O Hf O O Hf O O Hf Hf O O O O O O O O Hf O Hf O O O O Hf O O O Hf Hf O Hf O O Hf O Zr Zr Ga Zr O O O O O Zr O O Ga O Zr O Zr O O O O O O", "tags": "01011100010100111110101100111011011000000010000101000001101110110101001122121222111121212111222212121112122211222112112212211112111212212221121211111111111111111111111", "positions_angstrom": [[4.548, 9.423, 6.235], [9.868, 3.531, 9.271], [1.286, 8.733, 8.844], [0.582, 2.554, 9.741], [7.194, 0.869, 14.306], [3.744, 0.229, 10.339], [8.358, 1.677, 8.405], [8.595, 7.397, 7.698], [8.01, 4.345, 7.51], [4.489, 6.526, 10.228], [7.079, 8.586, 5.745], [1.745, 3.532, 10.309], [4.397, 6.359, 8.622], [4.321, 5.8, 7.125], [8.525, 9.382, 11.354], [6.368, 10.323, 15.22], [8.657, 6.404, 9.97], [7.969, 5.343, 12.073], [1.473, 0.787, 14.846], [0.946, 1.65, 8.387], [9.363, 7.536, 9.103], [2.76, 8.645, 8.156], [5.936, 1.393, 9.625], [3.01, 3.878, 11.291], [8.089, 6.135, 5.519], [7.242, 4.876, 6.166], [7.531, 0.16, 11.44], [4.33, 1.616, 9.729], [6.388, 1.851, 18.23], [6.336, 0.711, 5.263], [3.952, 8.0, 10.58], [2.587, 3.74, 12.869], [6.229, 2.314, 7.302], [3.609, 5.365, 10.981], [2.271, 2.162, 15.11], [0.662, 1.818, 6.776], [0.393, 9.435, 6.169], [3.767, 2.085, 8.237], [6.037, 2.273, 5.705], [2.039, 2.406, 6.2], [8.977, 3.139, 7.974], [6.831, 1.205, 8.303], [3.176, 9.352, 11.019], [0.237, 0.528, 5.87], [6.647, 10.227, 7.682], [4.456, 2.57, 5.564], [3.451, 2.866, 6.819], [10.393, 0.858, 12.384], [1.895, 8.942, 5.727], [2.399, 3.709, 14.508], [9.952, 2.892, 6.691], [6.951, 3.549, 5.193], [3.434, 4.455, 7.102], [9.718, 8.455, 5.576], [8.378, 7.651, 6.111], [4.114, 2.776, 10.839], [3.674, 4.361, 15.252], [3.227, 8.516, 6.582], [1.174, 7.132, 16.512], [6.637, 7.004, 16.618], [4.808, 0.15, 15.432], [3.613, 6.975, 6.255], [3.604, 1.957, 18.15], [6.043, 6.481, 10.66], [6.135, 9.835, 6.184], [9.14, 8.79, 14.796], [0.512, 7.299, 9.02], [3.356, 9.318, 12.656], [0.296, 9.447, 7.782], [5.799, 5.492, 6.559], [7.582, 6.547, 11.162], [1.657, 9.278, 10.346], [1.471, 0.147, 22.277], [5.306, 8.901, 21.798], [8.581, 5.341, 18.243], [0.102, 0.151, 23.75], [0.675, 4.835, 17.951], [9.308, 1.897, 23.378], [1.47, 7.147, 22.276], [9.308, 8.896, 23.38], [5.929, 4.778, 17.818], [9.861, 9.847, 12.154], [3.559, 9.006, 18.108], [3.918, 7.372, 15.657], [5.351, 7.15, 23.756], [7.758, 7.304, 18.301], [8.163, 0.147, 23.806], [5.025, 5.376, 19.599], [2.583, 1.897, 21.994], [10.161, 5.33, 19.662], [3.91, 0.181, 19.971], [8.907, 1.714, 17.975], [0.103, 7.15, 23.751], [8.162, 3.648, 23.804], [4.055, 8.896, 23.381], [6.719, 7.147, 22.282], [1.233, 7.124, 19.833], [0.055, 5.403, 21.793], [2.492, 0.259, 18.539], [7.831, 1.898, 21.994], [6.495, 6.942, 19.975], [9.156, 0.128, 19.984], [7.63, 3.522, 18.358], [1.47, 3.647, 22.277], [4.977, 8.888, 19.694], [8.162, 7.146, 23.807], [5.351, 0.149, 23.755], [7.832, 5.398, 21.993], [8.649, 3.451, 16.214], [5.023, 1.955, 19.7], [7.833, 8.897, 21.994], [5.351, 3.649, 23.756], [4.055, 5.397, 23.382], [1.0, 4.41, 15.008], [1.149, 1.896, 18.201], [4.056, 1.896, 23.383], [7.618, 0.157, 18.572], [9.23, 7.205, 19.827], [0.056, 8.902, 21.794], [5.305, 5.402, 21.799], [3.855, 3.719, 19.922], [0.102, 3.649, 23.749], [2.91, 3.648, 23.804], [9.117, 3.528, 19.841], [1.053, 9.236, 18.068], [10.271, 1.852, 19.661], [6.402, 0.215, 20.208], [6.72, 0.146, 22.283], [6.449, 8.964, 18.37], [1.18, 3.672, 20.154], [1.247, 0.761, 13.246], [2.911, 0.147, 23.805], [2.429, 7.299, 18.157], [0.055, 1.902, 21.792], [2.584, 8.898, 21.99], [1.223, 0.161, 20.161], [9.307, 5.397, 23.379], [6.719, 3.648, 22.282], [5.304, 1.903, 21.798], [2.375, 3.616, 18.495], [3.955, 7.13, 19.745], [2.91, 7.147, 23.804], [10.319, 8.934, 19.695], [2.583, 5.398, 21.992], [10.029, 5.142, 16.139], [4.957, 5.695, 16.038], [7.327, 4.618, 13.546], [3.903, 9.048, 14.591], [6.215, 8.838, 14.557], [8.729, 5.514, 14.58], [7.843, 8.001, 11.956], [0.13, 1.586, 10.962], [9.17, 7.028, 16.559], [10.424, 8.687, 16.296], [7.428, 0.095, 16.461], [6.444, 3.674, 20.114], [7.513, 1.56, 12.584], [6.145, 5.771, 14.411], [8.754, 1.549, 15.61], [8.992, 8.967, 9.836], [7.746, 7.308, 14.948], [2.143, 9.884, 15.355], [6.68, 3.056, 13.014], [0.047, 0.664, 15.693], [9.01, 9.038, 17.998], [3.385, 5.442, 17.94], [9.324, 1.716, 13.318]]}, "structure_after_r2SCAN": {"cell_angstrom": [10.5, 10.5, 29.0], "elements": "O O Si Si O O O O O Si O O O Si Si Si O O Si O Si O O Si O Si O Si O O O O O O O Si Si O Si O Si Si Si O O O Si Si O Si O O O O Si O O Si O O O O O O Si O O O O O Si O Hf O O O O Hf Hf Hf O O O O O Hf O Hf O Hf O O O O Hf Hf O O Hf O O O Hf Hf Hf O O O O Hf O O Hf O O Hf Hf O O O O O O O O Hf O Hf O O O O Hf O O O Hf Hf O Hf O O Hf O Zr Zr Ga Zr O O O O O Zr O O Ga O Zr O Zr O O O O O O", "tags": "01011100010100111110101100111011011000000010000101000001101110110101001122121222111121212111222212121112122211222112112212211112111212212221121211111111111111111111111", "positions_angstrom": [[4.548, 9.423, 6.235], [9.862, 3.552, 9.256], [1.286, 8.733, 8.844], [0.547, 2.545, 9.715], [6.925, 0.807, 14.172], [3.775, 0.179, 10.279], [8.358, 1.677, 8.405], [8.595, 7.397, 7.698], [8.01, 4.345, 7.51], [4.485, 6.488, 10.219], [7.079, 8.586, 5.745], [1.726, 3.494, 10.263], [4.397, 6.359, 8.622], [4.321, 5.8, 7.125], [8.421, 9.151, 11.366], [6.253, 10.129, 15.049], [8.705, 6.259, 9.892], [7.91, 4.971, 11.79], [1.379, 0.598, 14.652], [0.946, 1.65, 8.387], [9.367, 7.458, 9.089], [2.76, 8.645, 8.156], [5.961, 1.391, 9.64], [2.999, 3.83, 11.217], [8.089, 6.135, 5.519], [7.242, 4.876, 6.166], [7.31, -0.188, 11.464], [4.342, 1.586, 9.702], [6.379, 1.611, 17.853], [6.336, 0.711, 5.263], [3.946, 7.954, 10.589], [2.548, 3.62, 12.757], [6.229, 2.314, 7.302], [3.594, 5.325, 10.952], [2.18, 1.958, 14.952], [0.662, 1.818, 6.776], [0.393, 9.435, 6.169], [3.767, 2.085, 8.237], [6.037, 2.273, 5.705], [2.039, 2.406, 6.2], [8.977, 3.139, 7.974], [6.831, 1.205, 8.303], [3.181, 9.327, 10.98], [0.237, 0.528, 5.87], [6.647, 10.227, 7.682], [4.456, 2.57, 5.564], [3.451, 2.866, 6.819], [10.266, 0.748, 12.239], [1.895, 8.942, 5.727], [2.293, 3.505, 14.357], [9.952, 2.892, 6.691], [6.951, 3.549, 5.193], [3.434, 4.455, 7.102], [9.718, 8.455, 5.576], [8.378, 7.651, 6.111], [4.106, 2.736, 10.8], [3.554, 4.109, 15.148], [3.227, 8.516, 6.582], [1.024, 6.885, 16.147], [6.546, 6.798, 16.257], [4.716, -0.125, 15.448], [3.613, 6.975, 6.255], [3.588, 1.722, 17.768], [6.047, 6.42, 10.606], [6.135, 9.835, 6.184], [9.015, 8.632, 14.459], [0.512, 7.299, 9.02], [3.319, 9.305, 12.611], [0.296, 9.447, 7.782], [5.799, 5.492, 6.559], [7.597, 6.305, 11.05], [1.651, 9.279, 10.34], [1.447, -0.114, 21.887], [5.282, 8.64, 21.408], [8.591, 5.109, 17.823], [0.078, -0.11, 23.36], [0.647, 4.578, 17.577], [9.284, 1.636, 22.988], [1.446, 6.886, 21.886], [9.284, 8.635, 22.99], [5.905, 4.555, 17.475], [9.77, 9.728, 12.046], [3.54, 8.78, 17.72], [3.749, 7.118, 15.558], [5.327, 6.889, 23.366], [7.71, 7.068, 17.929], [8.139, -0.114, 23.416], [4.964, 5.144, 19.249], [2.559, 1.636, 21.604], [10.153, 5.096, 19.282], [3.872, -0.053, 19.579], [8.885, 1.475, 17.632], [0.079, 6.889, 23.361], [8.138, 3.387, 23.414], [4.031, 8.635, 22.991], [6.695, 6.886, 21.892], [1.2, 6.858, 19.428], [0.031, 5.142, 21.403], [2.47, 0.018, 18.132], [7.807, 1.637, 21.604], [6.463, 6.667, 19.606], [9.143, -0.12, 19.642], [7.607, 3.295, 18.003], [1.446, 3.386, 21.887], [4.924, 8.659, 19.317], [8.138, 6.886, 23.417], [5.327, -0.112, 23.365], [7.807, 5.137, 21.603], [8.496, 3.24, 15.902], [4.991, 1.719, 19.308], [7.809, 8.636, 21.604], [5.327, 3.388, 23.366], [4.031, 5.136, 22.992], [0.865, 4.179, 14.746], [1.121, 1.647, 17.818], [4.032, 1.635, 22.993], [7.609, -0.088, 18.255], [9.189, 6.955, 19.448], [0.032, 8.641, 21.404], [5.281, 5.141, 21.409], [3.816, 3.465, 19.552], [0.078, 3.388, 23.359], [2.886, 3.387, 23.414], [9.092, 3.297, 19.464], [1.034, 8.969, 17.696], [10.256, 1.613, 19.282], [6.354, -0.024, 19.835], [6.696, -0.115, 21.893], [6.431, 8.719, 18.038], [1.155, 3.414, 19.766], [1.142, 0.648, 13.06], [2.886, -0.114, 23.415], [2.41, 7.072, 17.702], [0.031, 1.641, 21.402], [2.56, 8.637, 21.6], [1.206, -0.096, 19.767], [9.283, 5.136, 22.989], [6.695, 3.387, 21.892], [5.28, 1.642, 21.408], [2.357, 3.372, 18.103], [3.91, 6.914, 19.367], [2.886, 6.886, 23.414], [10.31, 8.669, 19.318], [2.559, 5.137, 21.602], [9.906, 4.98, 15.848], [4.911, 5.46, 15.772], [7.172, 4.375, 13.287], [3.835, 8.828, 14.501], [6.074, 8.688, 14.289], [8.562, 5.298, 14.292], [7.897, 7.687, 11.994], [0.02, 1.534, 10.863], [9.047, 6.865, 16.171], [10.321, 8.496, 15.95], [7.434, -0.216, 16.174], [6.405, 3.425, 19.74], [7.281, 1.344, 12.414], [5.966, 5.576, 14.056], [8.643, 1.348, 15.351], [8.878, 8.824, 9.84], [7.647, 7.139, 14.556], [2.065, 9.716, 15.182], [6.452, 2.866, 12.688], [-0.068, 0.418, 15.422], [8.986, 8.801, 17.666], [3.358, 5.209, 17.635], [9.132, 1.54, 13.15]]}, "run_times": ["melt and quench of 2 cells with the learned potential PET-MAD, 64 runs (167 atoms): 3,161 to 8,061 s each on 4 vCPUs (AMD EPYC).", "r²SCAN relaxation, 128 runs (167 atoms): 102 to 1,540 s each on 16 vCPUs (AMD EPYC, Intel Xeon).", "HSE06 single point, 4 runs (167 atoms): 429 to 644 s each on 16 vCPUs (AMD EPYC)."]}